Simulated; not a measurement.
{"formula": "C12H17NOZn", "space_group": "P-1", "property": "Bader charges", "method": {"name": "r²SCAN+rVV10, with Bader's analysis of the density", "program": "our DFT code", "known_error": "In our tests on over 100 crystals, our DFT code's and VASP's mean charges of an element differed by 0.01 e in the median, and by about 0.3 e at most, in perchlorates, where our DFT code's match a calculation with all the electrons."}, "notes": ["Sites are numbered by element in the order of the structure's list, and are given only where an element's atoms differ by 0.05 e or more.", "A Bader charge is not an oxidation state: in a salt it's usually smaller, and in an alloy it also counts how the atoms share the space.", "Our own script averages the atoms' charges, and gives any maximum of the density on a bond between two like atoms of a non-metal or metalloid to those atoms.", "The remaining notes are on the crystal's structure and ground state.", "In a crystal of molecules, the gap in r²SCAN+rVV10 was typically 35 to 45% narrower than by G₀W₀ in our tests."], "structure": {"cell": {"a": 8.044, "b": 8.662, "c": 9.383, "alpha": 78.23, "beta": 88.41, "gamma": 60.96}, "sites": [["N", "2i", 0.1896, 0.1241, 0.3429], ["H", "2i", 0.0639, 0.6821, 0.2634], ["H", "2i", 0.0946, 0.4598, 0.8027], ["H", "2i", 0.1277, 0.7699, 1.0065], ["H", "2i", 0.1134, 0.3314, 0.0661], ["H", "2i", 0.1389, 0.0294, 0.0957], ["H", "2i", 0.242, 0.5711, 0.9392], ["H", "2i", 0.2827, 0.9094, 0.8217], ["H", "2i", 0.27, 0.3662, 0.1683], ["H", "2i", 0.3156, 0.8398, 0.2206], ["H", "2i", 0.3607, 0.4726, 0.7063], ["H", "2i", 0.3777, 0.6369, 0.0294], ["H", "2i", 0.3544, 0.2478, 0.0264], ["H", "2i", 0.3968, 0.7081, 0.7594], ["H", "2i", 0.38, 0.933, 0.0568], ["H", "2i", 0.4611, 0.0256, 0.2628], ["H", "2i", 0.4704, 0.1825, 0.3766], ["H", "2i", 0.4645, 0.6698, 0.4795], ["Zn", "2i", 0.0488, 0.8887, 0.6614], ["C", "2i", 0.0531, 0.3102, 0.6719], ["C", "2i", 0.0727, 0.2238, 0.5577], ["C", "2i", 0.1507, 0.3933, 0.7125], ["C", "2i", 0.2135, 0.1951, 0.4475], ["C", "2i", 0.2528, 0.6886, 0.9523], ["C", "2i", 0.2659, 0.7958, 0.8051], ["C", "2i", 0.2595, 0.2704, 0.1146], ["C", "2i", 0.2852, 0.9656, 0.1446], ["C", "2i", 0.3068, 0.4014, 0.6561], ["C", "2i", 0.3107, 0.0921, 0.2213], ["C", "2i", 0.3671, 0.2319, 0.4555], ["C", "2i", 0.4064, 0.3215, 0.5429], ["O", "2i", 0.0438, 0.8383, 0.4555]], "relaxed_in": "r²SCAN+rVV10", "starting_structure": "a measured one from the Crystallography Open Database"}, "values": {"mean_charges_e": {"N": -1.28, "H": 0.01, "Zn": 1.07, "C": 0.1, "O": -1.25}, "charges_of_unlike_sites_e": {"H1": 0.05, "H2": 0.05, "H3": -0.02, "H4": 0.0, "H5": 0.0, "H6": -0.02, "H7": -0.02, "H8": 0.02, "H9": 0.02, "H10": 0.05, "H11": -0.01, "H12": 0.01, "H13": -0.04, "H14": 0.01, "H15": 0.01, "H16": 0.06, "H17": 0.06, "C1": -0.02, "C2": 0.72, "C3": -0.03, "C4": 0.61, "C5": 0.0, "C6": -0.31, "C7": -0.02, "C8": -0.02, "C9": -0.01, "C10": 0.4, "C11": -0.05, "C12": -0.02}, "mean_basin_volumes_Å3": {"N": 12.5, "H": 6.8, "Zn": 13.5, "C": 9.9, "O": 14.7}}, "ground_state": {"method": "r²SCAN+rVV10", "program": "our DFT code", "energy_above_hull_meV_per_atom": 166, "magnetic_order": "none"}, "notes_on_the_results": {"notes": ["The remaining notes are on the crystal's structure and ground state.", "Its volume ends 7% smaller than in the measured structure from which it began. The calculation leaves out thermal and zero-point expansion."]}, "run_times": {"this_property": ["Our DFT code, r²SCAN+rVV10 single point with Bader charges (64 atoms, 80 k-points): 63 s on 16 vCPUs (Intel Xeon)."]}}